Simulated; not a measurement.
{"formula": "Ba2Rh2SnSi", "space_group": "P4mm", "property": "optical response and colour of a metal", "method": {"name": "r²SCAN+rVV10", "program": "dft", "known_error": "In our tests on 21 metals, its reflectance near 633 nm missed the measured one by 4 percentage points in the median, but by 19 to 28 in copper, TiN and AuAl₂, and in an earlier test by 38 in VN."}, "notes": ["The spectrum is that of independent particles, without local fields or spin–orbit coupling. The free electrons' damping isn't calculated, but taken as 0.1 eV. The transitions between bands are smeared by 0.1 eV, and their lifetimes, which would smooth peaks and dips, are left out.", "A reflectance is a flat surface's at normal incidence, and the colour is that of its mirror reflection in daylight. They and ε are means over polarisations. The film is free-standing and has that mean ε, and the sunlight is AM1.5G. The sphere is far smaller than the wavelength, and a value for a range is a mean over photon energy. The dip is the lowest clear local minimum from 390 to 750 nm, and its place is only rough.", "These are the figures of the magnetic order that is given, and can change much with that order. The plasma energy and colour can be far off if the moments are false. Local fields would change ε most for light polarised perpendicular to its layers.", "The lowest plasmon is taken as the first energy at which ε₁ rises through zero with an ε₂ under 2, or under 5 if that zero is sharp. The strongest peak of energy loss can lie far higher. Over 8 eV ε₁ often grazes zero, so the plasmon can be many eV wide, and another zero could have counted. Its energy hasn't been tested against measurement.", "The remaining notes are on the crystal's structure and ground state.", "r²SCAN+rVV10 can give a metal moments that are too large, or that the real one lacks, and can choose the wrong order."], "caution": "The crystal's structure or ground state is in some doubt; see the notes after the results.", "values": {"unscreened_plasma_energy_of_free_electrons_eV": 2.34, "least_unscreened_plasma_energy_over_polarisations_eV": 1.5, "polarisation_of_plasmon_and_onset": "across c", "lowest_plasmon_eV": 10.27, "interband_onset_eV": null, "reflectance_percent": {"450 nm": 38, "550 nm": 36, "633 nm": 45, "650 nm": 45}, "permittivity_at_633_nm": {"ε1": -0.13, "ε2": 11}, "dip_in_reflectance": {"wavelength_nm": 540, "reflectance_percent": 36}, "interband_ε2": {"0.5 eV": 16, "0.75 eV": 26, "1 eV": 27, "1.25 eV": 23, "1.5 eV": 15, "2 eV": 11, "3 eV": 9.3, "5 eV": 4.3}, "plasmonic_quality_−ε1/ε2_at_633_nm": 0.01, "colour_CIELAB": {"L*": 68, "a*": 6, "b*": 0, "C*": 6}, "sunlight_absorbed_by_an_opaque_piece_percent": 53, "daylight_through_a_10_nm_film_percent": 41, "width_of_hyperbolic_range_eV": 0.0, "absorption_of_a_small_sphere_in_water_um2_per_um3": {"400 to 700 nm": 20, "700 to 1350 nm": 7.8}, "mean_interband_ε2_from_800_to_2500_nm": 23}, "structure": {"cell": {"a": 4.241, "c": 9.832}, "sites": [["Ba", "1a", 0, 0, 0], ["Ba", "1b", 0.5, 0.5, 0.4], ["Rh", "2c", 0.5, 0, 0.7249], ["Sn", "1a", 0, 0, 0.5678], ["Si", "1b", 0.5, 0.5, 0.8297]], "relaxed_in": "r²SCAN+rVV10", "starting_structure": "a calculated one from the Open Quantum Materials Database"}, "ground_state": {"method": "r²SCAN+rVV10", "program": "dft", "energy_above_hull_meV_per_atom": 78, "magnetic_order": "ferromagnetic", "kind_of_order_is_decided_in_this_method": false}, "notes_on_the_results": {"notes": ["The free electrons' plasma energy is 2.34 eV (2.7 across c and 1.5 along c). The plasmon is given for light polarised across c, where the crystal conducts best. That polarisation's ε₁ first rises through zero at 0.55 eV, but with an ε₂ of 21 that is too damped to count as a plasmon. The lowest zero that is sharp, or has little loss, is the plasmon at 10.27 eV.", "Up to 8 eV, the mean ε₂ of the transitions between bands has a local peak of 28 at 0.9 eV. For light polarised across c, the ε₂ of the transitions between bands is already over 1 at 0.3 eV, the lowest energy that is looked at, so no onset is given. A clear window, in which it stays under 1 just above the plasmon, is looked for only where the plasmon lies under 5 eV.", "At 633 nm, by axis, ε is 0.78 + 13i across c and −2.0 + 7.7i along c.", "Between 0.5 and 5 eV, a small sphere of it in water absorbs with its most prominent peak at 2.08 eV, where its cross-section for each volume is 23 μm² per μm³ and ε is −1.4 + 5.4i for the polarisation that absorbs most. By 5 eV that cross-section has risen further, to 68. The sphere's plasmon needs ε₁ near −3.5 and a small ε₂.", "From 2.85 eV to 4.83 eV, ε₁ is negative for one polarisation and positive for another, and that is the widest of several such stretches. But to count as hyperbolic it has to be larger in size than ε₂ in both, and no such range is 0.05 eV wide. Within that stretch it comes nearest at 3.73 eV, where ε is −2.5 + 6.0i across c and 3.1 + 7.2i along c.", "The remaining notes are on the crystal's structure and ground state.", "The magnetic order is undecided, since a rougher run with opposed spins, which are slight within the atomic spheres, ended near or below parallel spins and wasn't followed up."]}, "run_times": {"this_property": ["r²SCAN+rVV10 single point with independent-particle optics (6 atoms, 486 k-points, 106 bands, k·p interpolation between the k-points, spin-polarised): 2.8 min on 4 vCPUs (AMD EPYC)."]}}